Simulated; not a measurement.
{"formula": "AuScSe2", "space_group": "R-3m", "property": "spin–orbit splittings at the band edges", "method": {"name": "r²SCAN with spin–orbit coupling", "program": "dft", "known_error": "In our tests on 11 semiconductors with no atom heavier than tellurium, r²SCAN's split-off energies were typically 5% under the measured ones (in Carrier and Wei, arXiv:cond-mat/0403409), while its gaps are usually too narrow, and its spin splittings have had only one test against measurement (Sakano et al., arXiv:1205.3005)."}, "notes": ["The bands, and so the gap, were made self-consistent with spin–orbit coupling, with no atom moved.", "The crystal has an inversion, which with time reversal keeps every level twofold, so no band's spins are split.", "Coordinates of k are in the reciprocal axes of the conventional cell.", "The remaining notes are on the crystal's structure and ground state.", "With spin–orbit coupling a gap in r²SCAN+rVV10 is usually too narrow, so it needn't be nearer the real one than the gap without."], "caution": "The crystal's structure or ground state is in some doubt; see the notes after the results.", "values": {"r²SCAN_gap_without_the_coupling_eV": 0.87, "r²SCAN_gap_with_the_coupling_eV": 0.67, "valence_top_at": "zone-boundary point k = (0, 0, 1.5)", "conduction_bottom_at": "Γ", "valence_spin_splitting_meV": 0, "valence_spin_splitting_coefficient_α_eV_Å": 0, "conduction_spin_splitting_meV": 0, "conduction_spin_splitting_coefficient_α_eV_Å": 0}, "structure": {"cell": {"a": 3.918, "c": 23.101}, "sites": [["Au", "3a", 0, 0, 0], ["Sc", "3b", 0, 0, 0.5], ["Se", "6c", 0, 0, 0.1038]], "relaxed_in": "r²SCAN+rVV10", "starting_structure": "a calculated one from the Alexandria database"}, "ground_state": {"method": "r²SCAN+rVV10", "program": "dft", "energy_above_hull_meV_per_atom": 106, "magnetic_order": "none"}, "notes_on_the_results": {"notes": ["Without the coupling, neither edge is a threefold level that lies clear of the other bands, so no split-off energy is given.", "The remaining notes are on the crystal's structure and ground state.", "At its size, the gap in r²SCAN+rVV10 is typically 20 to 40% too narrow, by our tests, and can be under half the real one."]}, "run_times": {"this_property": ["r²SCAN single point, 2 runs (4 atoms): 4 s (100 k-points) and 6 s (400 k-points) on 4 vCPUs (AMD EPYC).", "r²SCAN single point with band energies, 2 runs (4 atoms, 256 k-points): 6 s (bands at 25 k-points) and 10 s (bands at 150 k-points) on 4 vCPUs (AMD EPYC).", "r²SCAN+SOC single point with band energies (4 atoms, 196 k-points, with a search for the band edges over many further k-points): 6 s on 16 vCPUs (AMD EPYC).", "Together these used 3.3 vCPU-minutes."]}}